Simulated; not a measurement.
{"formula": "Be2TeSe", "space_group": "I-42d", "property": "electronic permittivity and Born charges", "method": {"name": "HSE06 perturbation theory, with the ions held, on the structure from r²SCAN", "program": "dft", "known_error": "In our tests of HSE06 on 19 crystals without moments, the electronic permittivity was typically 2% from the measured one, and at worst 35% too low."}, "notes": ["Those differ slightly, which adds to the error of any difference between the runs, and can by itself fail a check.", "The indices and the reflectance, at normal incidence, hold well below the gap and above the vibrations, and the polarisability is by Clausius and Mossotti's relation. A single permittivity is a mean over directions, and the single index and the reflectance follow from the mean electronic permittivity. The principal indices are listed lowest first, and the birefringence is their spread.", "Tensors have x along a and y in the plane of a and b, and a Born tensor is that of the atom at its site's listed position, with a row for each direction of the field.", "The structure's stability wasn't tested in HSE06.", "The values leave out spin–orbit coupling.", "The remaining notes are on the crystal's structure and ground state.", "The gap in r²SCAN is typically 20 to 30% too narrow, by our tests.", "With spin–orbit coupling a gap in r²SCAN is usually too narrow, so it needn't be nearer the real one than the gap without."], "caution": "Some of these results are doubtful; see the notes after them.", "values": {"electronic_permittivity": 6.22, "refractive_index": 2.49, "principal_refractive_indices": [2.494, 2.494, 2.497], "birefringence": 0.004, "reflectance_below_the_gap": 0.183, "electronic_polarisability_Å3_per_formula_unit": 12.0, "electronic_permittivity_tensor": [[6.22, 0, 0], [0, 6.22, 0], [0, 0, 6.24]], "born_charges_e": [{"site": "Be", "mean": 1.54, "tensor": [[1.55, 0, 0], [0, 1.54, -0.08], [0, -0.03, 1.52]]}, {"site": "Te", "mean": -1.29, "tensor": [[-1.34, -0.02, 0], [0.02, -1.34, 0], [0, 0, -1.2]]}, {"site": "Se", "mean": -1.78, "tensor": [[-1.75, -0.01, 0], [0.01, -1.75, 0], [0, 0, -1.84]]}]}, "structure": {"cell": {"a": 5.412, "c": 10.811}, "sites": [["Be", "8d", 0.2779, 0.25, 0.125], ["Te", "4a", 0, 0, 0], ["Se", "4b", 0, 0, 0.5]], "relaxed_in": "r²SCAN", "starting_structure": "a calculated one from the Alexandria database"}, "ground_state": {"method": "r²SCAN", "program": "dft", "energy_above_hull_meV_per_atom": 28, "magnetic_order": "none"}, "notes_on_the_results": {"notes": ["The field's k-mesh was a little too coarse. So HSE06's response is corrected by two thirds of the change that r²SCAN shows from that mesh to a converged one, since HSE06's electronic permittivity changed by about that share in our tests. Uncorrected, the mean electronic permittivity is 6.05."]}, "run_times": {"this_property": ["HSE06 single point (8 atoms, 32 k-points): 10 s on 16 vCPUs (AMD EPYC).", "HSE06 DFPT permittivity and Born charges with their ground state (8 atoms, 32 k-points): 5.2 min on 16 vCPUs (AMD EPYC).", "r²SCAN DFPT permittivity and Born charges with their ground state (8 atoms, 32 k-points): 27 s on 4 vCPUs (AMD EPYC).", "r²SCAN DFPT permittivity and Born charges with their ground state (8 atoms, 5×5×5 k-mesh, 5×5×5 k-mesh for the density and further k-points of its own for the field's response): 13 s on 16 vCPUs (AMD EPYC).", "Together these used 90 vCPU-minutes."]}}